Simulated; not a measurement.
{"formula": "Mg3Sc2UN6", "space_group": "C2/m", "property": "relaxed structure and formation energy", "method": {"name": "r²SCAN", "program": "dft", "known_error": "On compounds of Pa to Cm in our tests, with or without rVV10, it missed over 50 measured formation enthalpies by 0.07 to 0.08 eV per atom and 147 volumes by 2.2% on average. Its competing phases and elements may have used any of our builds. Put on one zero, their energies agreed within 0.13 meV per atom in nine of ten, but about one magnetic run in fifty ended in another state."}, "notes": ["A learned potential took the relaxation's first steps, and DFT finished it. No distortion of lower symmetry was looked for, except any that an order of spins or orbitals brings, so the crystal may be unstable against one.", "The values with spin–orbit coupling rest on a further run, with no atom moved. All the others leave it out. With Pa to Cm we haven't tested the coupling's effect on the formation energy against measurement, and it can differ much between functionals and between programs.", "The hull is built from a list of measured and predicted phases of these elements, in the same method. Most of those were relaxed by a learned potential and then loosely by DFT, which in a few left the potential's cell as it was.", "In our tests the cohesive energies of 22 transition metals missed by 0.4 eV per atom on average, and a compound carries its elements' errors in proportion.", "In our tests the cohesive energies of Th to Cm missed by up to 1 eV per atom.", "A label such as Mg1 counts that element's sites, in the structure's order.", "Our list of phases has no other structure of this formula, so none was compared.", "In our tests against measurement, r²SCAN bound U₂N₃ too strongly, by 0.12 to 0.15 eV per atom, though it had UN's formation energy right.", "Uranium has no stable isotope, so this crystal is radioactive.", "The gap in r²SCAN is typically 20 to 30% too narrow, by our tests.", "With spin–orbit coupling a gap in r²SCAN is usually too narrow, so it needn't be nearer the real one than the gap without."], "values": {"formation_energy_eV_per_atom": -1.572, "energy_above_hull_meV_per_atom": 31, "cohesive_energy_eV_per_atom": 5.52, "band_gap_eV": 1.55, "gap_is_direct": true, "least_direct_gap_eV": 1.55, "density_g_per_cm3": 5.81, "volume_Å3_per_atom": 11.54, "magnetic_order": "none", "formation_energy_with_spin_orbit_eV_per_atom": -1.593, "band_gap_with_spin_orbit_eV": 1.4, "least_direct_gap_with_spin_orbit_eV": 1.4, "dimensions_of_bonding": 3, "is_polar": false, "nearest_neighbours_Å": {"U–N": 2.17, "Sc–N": 2.23, "Mg–N": 2.27}, "neighbours": {"Mg1": "6 N (4 at 2.28 and 2 at 2.35 Å) [MgN₆ octahedron]", "Mg2": "6 N (2 at 2.27, 2 at 2.29 and 2 at 2.33 Å) [MgN₆ octahedron]", "Sc": "6 N (2 at 2.23, 2 at 2.24 and 2 at 2.25 Å), 6 Mg (2 at 3.14, 2 at 3.16 and 2 at 3.17 Å), 3 U at 3.23 Å and 3 Sc at 3.23 Å [ScN₆ octahedron, angles 85 to 94°]", "U": "6 N (2 at 2.17 and 4 at 2.20 Å), 6 Mg (2 at 3.17 and 4 at 3.19 Å) and 6 Sc at 3.23 Å [UN₆ octahedron]", "N1": "1 U at 2.17 Å, 2 Sc at 2.23 Å and 3 Mg (2 at 2.33 and 1 at 2.35 Å)", "N2": "1 U at 2.20 Å, 2 Sc at 2.24 and 2.25 Å and 3 Mg (1 at 2.27, 1 at 2.28 and 1 at 2.29 Å)"}, "shortest_distances_of_other_pairs_Å": {"Mg–Mg": 3.18}, "lowest_mixture_of_other_formulas": [{"formula": "Mg3UN4", "space_group": "I4/mmm", "share_of_atoms": 0.667, "formation_energy_eV_per_atom": -1.314, "structure_is_by_analogy": true}, {"formula": "ScN", "space_group": "Fm-3m", "share_of_atoms": 0.333, "formation_energy_eV_per_atom": -2.18, "structure_is_from": "the Materials Project"}], "energy_above_that_mixture_meV_per_atom": 31}, "structure": {"cell": {"a": 5.587, "b": 9.693, "c": 5.438, "beta": 109.87}, "sites": [["Mg", "2a", 0, 0, 0], ["Mg", "4g", 0, 0.3284, 0], ["Sc", "4h", 0, 0.1664, 0.5], ["U", "2d", 0, 0.5, 0.5], ["N", "4i", 0.2531, 0, 0.7328], ["N", "8j", 0.2429, 0.3366, 0.739]], "relaxed_in": "r²SCAN", "before_relaxation": {"source": "a calculated one from the Alexandria database", "space_group": "C2/m", "cell": {"a": 5.622, "b": 9.749, "c": 5.467, "beta": 109.93}, "sites": [["Mg", "2a", 0, 0, 0], ["Mg", "4g", 0, 0.3286, 0], ["Sc", "4h", 0, 0.1663, 0.5], ["U", "2d", 0, 0.5, 0.5], ["N", "4i", 0.253, 0, 0.7324], ["N", "8j", 0.2421, 0.3369, 0.7381]]}}, "notes_on_the_results": {"notes": ["Through its 6 N, each Mg shares edges with 6 Mg, 4 Sc and 2 U, and corners with 4 Sc and 2 U. Through its 6 N, Sc shares edges with 6 Mg, 3 Sc and 3 U, and corners with 6 Mg. Through its 6 N, U shares edges with 6 Mg and 6 Sc, and corners with 6 Mg.", "The formation energy is relative to hcp Mg, hcp Sc (ferromagnetic in r²SCAN, unlike the real metal; the moments lower that metal by about 40 meV per Sc atom), α-U and N₂ molecules.", "No moments survive from a start with parallel spins.", "The band gap is direct, at the zone-boundary point k = (0, 1, 0.5). Here k is in the reciprocal axes of the conventional cell."]}, "run_times": {"relaxation_and_ground_state": ["The learned potential PET-OMat, first guess at the structure, which DFT may not use (12 atoms): 7 s on 4 vCPUs (AMD EPYC).", "r²SCAN single point, 3 runs (12 atoms): from 12 s (45 k-points) to 15 s (288 k-points) on 4 vCPUs (Intel Xeon), summing to 40 s.", "r²SCAN relaxation (12 atoms, 80 k-points, 6 steps): 31 s on 4 vCPUs (Intel Xeon).", "r²SCAN single point with band energies (12 atoms, 80 k-points, bands at 145 k-points): 7 s on 16 vCPUs (Intel Xeon).", "r²SCAN single point with band energies, 2 runs (12 atoms, 80 k-points): 13 s (bands at 15 k-points) and 17 s (bands at 17 k-points) on 4 vCPUs (Intel Xeon).", "r²SCAN+SOC single point with band energies, 2 runs (12 atoms, 45 k-points): 9 s (bands at 10 k-points) and 15 s (with a search for the band edges over many further k-points) on 16 vCPUs (Intel Xeon).", "Together these used 15 vCPU-minutes."]}}